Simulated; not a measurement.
{"formula": "CePd2P2", "space_group": "I4/mmm", "property": "Bader charges", "method": {"name": "r²SCAN, with Bader's analysis of the density", "program": "our DFT code", "known_error": "In our tests on over 100 crystals, our DFT code's and VASP's mean charges of an element differed by 0.01 e in the median, and by about 0.3 e at most, in perchlorates, where our DFT code's match a calculation with all the electrons."}, "notes": ["A Bader charge is not an oxidation state: in a salt it's usually smaller, and in an alloy it also counts how the atoms share the space.", "Our own script averages the atoms' charges, and gives any maximum of the density on a bond between two like atoms of a non-metal or metalloid to those atoms.", "Electrons between the atoms, as in an electride, count as an atom's unless the density has a maximum there.", "The remaining notes are on the crystal's structure and ground state.", "r²SCAN leaves the 4f electron of trivalent Ce at the Fermi level, which can make an insulator a metal. A partly filled 4f shell has several states in r²SCAN, and a calculation can end in one that is up to 0.1 eV per atom above the lowest.", "r²SCAN can give a metal moments that are too large, or that the real one lacks, and can choose the wrong order."], "caution": "The crystal's structure or ground state is in some doubt; see the notes after the results.", "values": {"mean_charges_e": {"Ce": 1.6, "Pd": -0.24, "P": -0.56}, "mean_basin_volumes_Å3": {"Ce": 19.2, "Pd": 16.6, "P": 16.7}}, "structure": {"cell": {"a": 4.13, "c": 10.057}, "sites": [["Ce", "2a", 0, 0, 0], ["Pd", "4d", 0, 0.5, 0.25], ["P", "4e", 0, 0, 0.3884]], "relaxed_in": "r²SCAN", "starting_structure": "a calculated one from the Materials Project"}, "ground_state": {"method": "r²SCAN", "program": "our DFT code", "energy_above_hull_meV_per_atom": 9, "magnetic_order": "ferromagnetic", "kind_of_order_is_decided_in_this_method": false}, "notes_on_the_results": {"notes": ["The remaining notes are on the crystal's structure and ground state.", "The magnetic order is undecided, since the lowest states are too close to rank with confidence."]}, "run_times": {"this_property": ["Our DFT code, r²SCAN single point with Bader charges (5 atoms, 1,152 k-points, spin-polarised): 72 s on 4 vCPUs (Intel Xeon)."]}}